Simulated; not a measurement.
{"formula": "PdBi2", "space_group": "C2/m", "property": "surface energy and work function", "of": {"face": "(0 0 1)", "termination": "Bi, with Bi at 0.61 Å and Pd at 0.80 Å beneath it as cut"}, "method": {"name": "r²SCAN on a slab", "program": "dft", "known_error": "In our r²SCAN tests, work functions were 0.2 eV too low on average and up to 0.7 (37 faces of 16 crystals), and five elements' mean surface energies within 21% of measurement; compounds' are untested."}, "notes": ["The surface stress is rough: in our test on one face of a metal, it went from 0.8 to 1.9 N/m with the mesh and the thickness.", "The cut breaks 7.2 Pd–Bi (2.87 Å) bonds per nm², for the two new faces together.", "The slab is bare and stoichiometric. A learned potential (PET-OMat) chose its cut and starting positions, from which r²SCAN relaxed it. A reconstruction may have been missed, and no other thickness was tried.", "The values leave out spin–orbit coupling.", "The remaining notes are on the crystal's structure and ground state.", "A real form can lie above another if it is made at high pressure or temperature. DFT can also misrank two forms, as r²SCAN puts rutile above anatase, and hcp Co above bcc."], "values": {"surface_energy_J_per_m2": 0.41, "work_function_eV": 4.17, "tensile_surface_stress_averaged_over_directions_N_per_m": 0.5, "outer_atoms_move_out_from_slab_middle_A": {"Bi": -0.12}}, "structure": {"cell": {"a": 12.878, "b": 4.298, "c": 5.719, "beta": 103.34}, "sites": [["Pd", "4i", 0.2221, 0, 0.33], ["Bi", "4i", 0.1607, 0, 0.8148], ["Bi", "4i", 0.4269, 0, 0.7054]], "relaxed_in": "r²SCAN", "starting_structure": "a measured one from the Crystallography Open Database", "slab": {"atoms": 18, "thickness_A": 16.7, "surface_cell": {"a": 4.3, "b": 6.79, "gamma": 71.5}}}, "ground_state": {"method": "r²SCAN", "program": "dft", "energy_above_hull_meV_per_atom": 18, "magnetic_order": "none"}, "notes_on_the_results": {"notes": ["The remaining notes are on the crystal's structure and ground state.", "The crystal lies 18 meV per atom above another structure of this formula, one from Alexandria in space group Fm-3m."]}, "run_times": {"this_property": ["The learned potential PET-OMat, first guess at the structure, which DFT may not use (6 atoms): 8 s on 4 vCPUs (AMD EPYC).", "The learned potential PET-OMat, screening and relaxations of candidate slabs, 3 runs (at most 112 atoms): from 32 s (1 face) to 99 s (14 faces) on 16 vCPUs, summing to 2.8 min.", "r²SCAN relaxation in a fixed cell (18 atoms, 63 k-points, cell with vacuum, 6 steps): 2.8 min on 4 vCPUs (Intel Xeon Platinum 8488C).", "r²SCAN relaxation in a fixed cell, 3 runs (cell with vacuum): from 33 s (18 atoms, 81 k-points, 6 steps) to 64 s (30 atoms, 21 k-points, 7 steps) on 16 vCPUs (AMD EPYC), summing to 2.6 min.", "r²SCAN single point, 5 runs: from 30 s (18 atoms, 130 k-points, cell with vacuum) to 81 s (30 atoms, 50 k-points, cell with vacuum) on 16 vCPUs, summing to 4.6 min.", "r²SCAN single point, 2 runs (6 atoms): 45 s (1,248 k-points) and 85 s (1,430 k-points) on 4 vCPUs.", "Together these used 3.0 vCPU-hours.", "These runs were for 4 cuts of its faces together."]}}